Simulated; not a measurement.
{"formula": "K2HgCl4·H2O", "space_group": "Pbam", "property": "effective masses", "method": {"name": "r²SCAN without spin–orbit coupling or phonons, as the bare bands' conductivity masses, averaged over each edge's carriers at 300 K", "program": "The DFT code and BoltzTraP2 26.3.1", "known_error": "We have no test on bands as narrow as its holes', whose masses depend strongly on the functional, and whose real carriers often hop as small polarons, while in our tests the electrons' masses of 12 semiconductors were 8% off HSE06's."}, "notes": ["A carrier's mass is the harmonic mean over directions.", "The distance to the next band is the least at one k-point, among the states within 0.1 eV of the edge.", "Spin–orbit coupling on its heavy atoms can change the masses markedly.", "Coordinates of k are in the reciprocal axes of the conventional cell.", "The remaining notes are on the crystal's structure and ground state.", "The gap in r²SCAN is typically 20 to 30% too narrow, by our tests."], "caution": "Some of these results are doubtful; see the notes after them.", "values": {"electron_mass_mₑ": 0.68, "electron_masses_by_direction_mₑ": {"along b": 0.59, "along c": 0.65, "along a": 0.87}, "electron_density_of_states_mass_mₑ": 0.67, "effective_density_of_conduction_states_at_300_K_per_cm3": 1.4e+19, "conduction_bottom_at": "Γ", "distance_to_the_next_conduction_band_eV": 0.42, "hole_mass_mₑ": 5.4, "hole_masses_by_direction_mₑ": {"along b": 3.2, "along a": 7.0, "along c": 9.7}, "hole_density_of_states_mass_mₑ": 6.7, "effective_density_of_valence_states_at_300_K_per_cm3": 4.3e+20, "valence_top_at": "Γ", "distance_to_the_next_valence_band_eV": 0.0}, "structure": {"cell": {"a": 8.25, "b": 11.718, "c": 8.847}, "sites": [["K", "4g", 0.0807, 0.3436, 0], ["K", "4h", 0.1028, 0.3068, 0.5], ["Hg", "4e", 0, 0, 0.2304], ["O", "4f", 0, 0.5, 0.2317], ["H", "8i", 0.0879, 0.5232, 0.2983], ["Cl", "4g", 0.2041, 0.0764, 0], ["Cl", "4h", 0.2494, 0.0602, 0.5], ["Cl", "8i", 0.1189, 0.8119, 0.2527]], "relaxed_in": "r²SCAN", "starting_structure": "a measured one from the Crystallography Open Database"}, "ground_state": {"method": "r²SCAN", "program": "dft", "energy_above_hull_meV_per_atom": 0, "magnetic_order": "none"}, "notes_on_the_results": {"notes": ["With spin–orbit coupling the valence top is at a point near k = (0, 0, 0.17), so the holes' masses may differ from these."]}, "run_times": {"this_property": ["r²SCAN single point with band energies, 6 runs (40 atoms, 18 k-points): from 19 s (bands at 20 k-points) to 2.4 min (bands at 320 k-points) on 16 vCPUs (AMD EPYC), summing to 6.7 min.", "r²SCAN single point with band energies (40 atoms, 18 k-points, bands at 1 k-point): 25 s on 4 vCPUs (AMD EPYC).", "BoltzTraP2, band interpolation and Boltzmann transport (40 atoms, 10 bands, 436 irreducible k-points): 7 s on 4 vCPUs (AMD EPYC).", "Together these used 1.8 vCPU-hours."]}}